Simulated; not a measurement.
{"formula": "La3ScO6", "space_group": "Cmc2_1", "property": "vacancy", "of": {"defect": "La vacancy", "site": ["La", "8b", 0.1948, 0.393, 0.0387], "charge": 0}, "method": {"name": "r²SCAN supercell, relaxed in a fixed cell", "program": "dft", "known_error": "In 25 pure metals the vacancy's energy was 0.3 eV from the measured one on average and up to 1.1 eV off, and five vacancies other than O's in compounds with a gap were 0.2 to 1.1 eV too low; no alloy or metallic compound was checked, and of magnetic compounds only two oxides, whose O vacancies were 0.3 and 0.9 eV too high."}, "notes": ["It is in a supercell of 80 atoms that repeats every 11.1 Å.", "In the compound the chemical potential of La is at most its element's, and wherever it is lower, the vacancy costs less by as much.", "Only the neutral defect was calculated, though in a crystal with a gap a charged one may cost less.", "An element's sites are numbered in the order in which the structure lists them.", "The remaining notes are on the crystal's structure and ground state.", "The gap in r²SCAN is typically 20 to 30% too narrow, by our tests."], "caution": "Some of these results are doubtful; see the notes after them.", "structure": {"cell": {"a": 9.439, "b": 11.848, "c": 5.83}, "sites": [["La", "4a", 0, 0.1046, 0], ["La", "8b", 0.1948, 0.393, 0.0387], ["Sc", "4a", 0, 0.3117, 0.5695], ["O", "4a", 0, 0.284, 0.2276], ["O", "4a", 0, 0.4599, 0.7304], ["O", "8b", 0.1539, 0.239, 0.7431], ["O", "8b", 0.1598, 0.0124, 0.2714]], "relaxed_in": "r²SCAN", "starting_structure": "a calculated one from the Alexandria database"}, "values": {"formation_energy_with_its_atom_put_in_its_element_eV": 12.33, "the_same_with_no_atom_moved_eV": 15.29, "element_as": "double hcp La (space group P6_3/mmc)", "change_of_net_moment_muB": 1.0}, "ground_state": {"method": "r²SCAN", "program": "dft", "energy_above_hull_meV_per_atom": 62, "magnetic_order": "none"}, "notes_on_the_results": {"notes": ["Of the sites that DFT relaxed, the cheapest is La2.", "Relaxing moves the nearest atoms: 7 O by between 0.74 Å inwards and 0.60 Å outwards. That counts only the distance from the site, and the whole move is up to 1.30 Å. The distances that shorten by 0.4 Å or more, to under 3.6 Å, are 1 O–O from 2.93 to 1.32 Å, 1 La–O from 4.00 to 3.00 Å, 1 O–O from 3.56 to 3.10 Å and 1 O–O from 4.23 to 3.45 Å.", "The crystal's gap in r²SCAN is 4.37 eV, and the vacancy leaves 1.0 empty states in it, about 1.2 eV above the valence band. Its filled levels lie up to about 0.1 eV above the valence band.", "Many real oxides, nitrides and halides trap a hole on one or two anions beside a cation's vacancy, and a functional without exact exchange tends to spread it. So such a vacancy's empty levels may lie much deeper in the gap, and nothing here shows that it is a shallow acceptor.", "One La lies 8.4 Å away, about as far as the supercell reaches, yet its bond to one O, which is 6.9 Å from the defect, goes from 2.77 to 2.91 Å. So the distortion may be that of the defect and its copies together, and a lone one's may differ. A learned potential (PET-OMat) gave DFT its first guess. It also pushed the atoms around this vacancy to look for other minima, and the lowest that it reached in that way led DFT to a higher form. Eight further starting structures for DFT, on one of the sites, had a new bond between two of the vacancy's anions, or one anion moved into the empty site. One of the first kind gave the lowest form. Such a starting structure might lower another site too. Also relaxed: La2 from a pushed guess, 0.09 eV higher (its largest move is O's 1.95 Å and its shortest new contact is O–O at 1.34 Å); La2 from a starting structure with bonded anions, 0.52 eV higher (its largest move is O's 1.92 Å and its shortest new contact is O–O at 1.33 Å); La2 from a starting structure with an anion in the empty site, 0.82 eV higher (its largest move is O's 1.16 Å and its shortest new contact is O–O at 1.33 Å); La2 from a starting structure with an anion in the empty site, 1.40 eV higher; La2 from a starting structure with bonded anions, 1.49 eV higher; La2 from a starting structure with an anion in the empty site, 1.52 eV higher; La2 from a starting structure with bonded anions, 1.60 eV higher; La2 from the undistorted crystal, 1.74 eV higher. A further site was relaxed only with that potential, which can't rule out La1.", "The remaining notes are on the crystal's structure and ground state.", "Another structure of this formula, one from the Materials Project in space group R-3, lies 18 meV per atom below the crystal."]}, "run_times": {"this_property": ["The learned potential PET-OMat, relaxations of a supercell with a vacancy (79 atoms, 2 defect positions): 89 s on 16 vCPUs (AMD EPYC).", "r²SCAN relaxation in a fixed cell, 21 runs (6 k-points): from 55 s (80 atoms, 6 steps) to 5.3 min (79 atoms, spin-polarised, 14 steps) on 16 vCPUs (Intel Xeon), summing to 57 min.", "r²SCAN single point, 25 runs (79 atoms, spin-polarised): from 48 s (6 k-points) to 4.3 min (16 k-points) on 16 vCPUs (Intel Xeon), summing to 41 min.", "r²SCAN single point, 2 runs (20 atoms): 28 s (24 k-points) and 45 s (64 k-points) on 4 vCPUs (Intel Xeon).", "Together these used 27 vCPU-hours.", "Its runs, timed or not, include those on the perfect crystal, but not any shared ones behind its element's energy."]}}